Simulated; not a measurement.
{"material": "CuPd(110) on N-ended TaN(10−12) (tungsten carbide structure)", "family": "metal films on conducting carbides and nitrides", "design": {"metal": "CuPd(110)", "substrate": "theta-TaN(10-12):N"}, "interface": "CuPd(110) on N-ended TaN(10−12) (tungsten carbide structure)", "metal_structure": "caesium chloride", "model": "A clean film on a clean face, at 0 K. It is strained to a common cell with at least six of its atoms to a layer, and never to a smaller one or a multiple of that, even where the two lattices match, so it usually meets the face at many different sites. The work of adhesion is the work to part them, or twice the metal's surface energy if that is less. The contact angle follows from it by the Young–Dupré equation.", "method": "r²SCAN+rVV10 with PAW at 450 eV, in the DFT code. The learned potential PET-MAD searched for the face's reconstruction and the film's placing, and DFT relaxed the lowest that it found, with the ceramic's lower half held and the film's outer layers rigid. There is no dipole correction. Each material's crystal and surface energy, and an insulator's band edges, were calculated once beforehand, and aren't among this design's timed runs.", "check_against_measurements": {"summary": "The work of adhesion was compared with published wetting, mostly read at second hand (Samsonov 1980, Xiao 1996, Nicholas 1998, Frage 2002, and others). Nearly all is of liquid drops, whose works were divided by 0.78, the median ratio of the liquids' measured tensions to the calculated surface energies. Only six pairs on these crystals were scored, too few for a verdict. Changes between Ag, Cu, Co and Ni on TiN were 0.89 J/m² off, against 1.68 for predicting none. The one change of substrate was 2.7 J/m² off, against a single doubtful angle for Co on ZrN, so the least change is supported only for a change of metal. On TiN and TiC, Ag, Cu, Co and Sn came out 0.5 to 1.2 J/m² too high. Pairs that reacted in the laboratory or were disputed were left out, though some are allowed here, such as Co on TiC. The angle was not scored, and the height is unchecked. Those six are all on the rock salt structure. Two that were found later, Cu on Mo₂C and Ag on Ti₂SnC, were missed by 0.1 and 0.2 J/m². The second was calculated to wet fully, so its value is just twice silver's surface energy. The other structures are unchecked, as are films of Sb, Bi and compounds.", "properties": {"work of adhesion": {"bar": "missed, with an error in a change of 1.30 J/m² where at most 0.45 was allowed, on 4 independent changes where 8 were needed", "least_change_taken_as_resolved": "1.5 J/m²"}}}, "warnings": ["This face's ending names its highest atoms, or an ionic crystal's highest cation, which needn't make up its whole outer plane.", "The film is perfectly ordered, and none of its elements is let gather at a face. Its contact angle is only formal."], "work_of_adhesion_J_per_m2": 2.1, "work_to_part_J_per_m2": 2.1, "work_to_part_before_sides_relax_J_per_m2": 2.52, "work_to_part_by_PET_MAD_J_per_m2": 1.76, "given_back_as_sides_relax_J_per_m2": {"film": 0.06, "ceramic": 0.36}, "contact_angle_degrees": 86, "metal_surface_energy_J_per_m2": 1.95, "ceramic_surface_energy_mean_of_both_faces_J_per_m2": 3.75, "first_layer_above_highest_ceramic_atom_angstrom": 1.71, "first_layer_to_nearest_ceramic_atom": {"Cu–N": {"least_angstrom": 1.93, "mean_angstrom": 2.41, "film_atoms": 4, "film_atoms_near_the_least": 2, "near_means_within_angstrom": 0.35}, "Cu–Ta": {"least_angstrom": 2.73, "mean_angstrom": 2.85, "film_atoms": 4, "film_atoms_near_the_least": 4, "near_means_within_angstrom": 0.35}, "Pd–N": {"least_angstrom": 2.1, "mean_angstrom": 2.52, "film_atoms": 4, "film_atoms_near_the_least": 2, "near_means_within_angstrom": 0.35}, "Pd–Ta": {"least_angstrom": 2.55, "mean_angstrom": 3.07, "film_atoms": 4, "film_atoms_near_the_least": 2, "near_means_within_angstrom": 0.35}}, "in_the_top_angstrom_of_a_cell_of_the_bare_face": "1 N and 1 Ta", "area_angstrom2": 51.3, "film_principal_strains": [0.0477, -0.0163], "angle_as_laid_between_film_shortest_in_plane_bond_and_face_shortest_repeat_degrees": 33.6, "k_mesh": [4, 3, 1], "crystals": ["TaN is indexed in P-6m2, with a = 2.930 Å, c = 2.880 Å, as DFT relaxed it. It started from the Crystallography Open Database's entry 1538016, which PET-MAD relaxed first.", "CuPd is indexed in Pm-3m, with a = 2.966 Å, as DFT relaxed it. It started from the Crystallography Open Database's entry 9008813, which PET-MAD relaxed first."], "structure_relaxed_by_PET_MAD": {"cell_angstrom": [[5.214, 2.618, 0.0], [-3.944, 7.855, 0.0], [0.0, 0.0, 27.128]], "elements": ["N", "N", "N", "Ta", "Ta", "Ta", "N", "N", "N", "Ta", "Ta", "Ta", "N", "N", "N", "Ta", "Ta", "Ta", "N", "N", "N", "Ta", "Ta", "Ta", "N", "N", "N", "Ta", "Ta", "Ta", "N", "N", "N", "Ta", "Ta", "Ta", "N", "N", "N", "Ta", "Ta", "Ta", "Pd", "Pd", "Pd", "Pd", "Cu", "Cu", "Cu", "Cu", "Pd", "Pd", "Pd", "Pd", "Cu", "Cu", "Cu", "Cu", "Pd", "Pd", "Pd", "Pd", "Cu", "Cu", "Cu", "Cu", "Pd", "Pd", "Pd", "Pd", "Cu", "Cu", "Cu", "Cu"], "positions_angstrom": [[2.985, 6.403, 13.543], [4.297, 3.8, 13.555], [1.659, 9.049, 13.538], [1.163, 7.142, 12.959], [2.483, 4.517, 12.938], [3.791, 1.914, 12.937], [0.641, 3.611, 12.341], [1.965, 0.977, 12.34], [-0.665, 6.223, 12.325], [-1.259, 4.284, 11.746], [0.063, 1.672, 11.748], [-2.574, 6.906, 11.747], [1.941, 5.894, 11.21], [3.265, 3.278, 11.224], [0.628, 8.509, 11.209], [0.03, 6.572, 10.372], [1.34, 3.953, 10.375], [2.656, 1.333, 10.374], [-0.618, 2.967, 9.999], [0.696, 0.35, 10.0], [-1.932, 5.586, 9.995], [2.674, 6.26, 9.161], [3.988, 3.642, 9.161], [1.359, 8.878, 9.161], [0.733, 5.286, 8.696], [2.048, 2.667, 8.696], [-0.582, 7.904, 8.696], [-1.216, 5.946, 7.897], [0.098, 3.328, 7.897], [1.413, 0.71, 7.897], [3.369, 4.969, 7.48], [0.74, 10.206, 7.48], [2.054, 7.588, 7.48], [1.409, 5.625, 6.587], [2.724, 3.007, 6.587], [0.094, 8.243, 6.587], [-0.56, 4.637, 6.297], [0.755, 2.019, 6.297], [-1.874, 7.255, 6.297], [-2.522, 5.289, 5.5], [-1.208, 2.67, 5.5], [-3.837, 7.907, 5.5], [1.388, 12.159, 15.289], [-0.538, 16.106, 15.249], [-1.223, 10.85, 15.327], [-3.277, 14.717, 15.453], [-0.921, 13.535, 15.361], [1.114, 9.454, 15.364], [1.779, 14.781, 15.151], [3.741, 10.893, 15.157], [0.396, 14.247, 17.396], [2.341, 10.344, 17.395], [-2.265, 12.92, 17.422], [-0.282, 8.981, 17.417], [0.038, 11.653, 17.435], [-1.892, 15.589, 17.428], [2.628, 12.936, 17.407], [0.577, 16.852, 17.477], [1.459, 12.035, 19.531], [-0.513, 15.962, 19.531], [-1.148, 10.726, 19.531], [-3.12, 14.653, 19.531], [-0.83, 13.344, 19.531], [1.142, 9.417, 19.531], [1.777, 14.653, 19.531], [3.749, 10.726, 19.531], [0.473, 13.999, 21.628], [2.445, 10.071, 21.628], [-2.134, 12.69, 21.628], [-0.162, 8.762, 21.628], [0.156, 11.38, 21.628], [-1.816, 15.308, 21.628], [2.763, 12.69, 21.628], [0.791, 16.617, 21.628]]}, "structure_relaxed_by_DFT": {"cell_angstrom": [[5.214, 2.618, 0.0], [-3.944, 7.855, 0.0], [0.0, 0.0, 27.128]], "elements": ["N", "N", "N", "Ta", "Ta", "Ta", "N", "N", "N", "Ta", "Ta", "Ta", "N", "N", "N", "Ta", "Ta", "Ta", "N", "N", "N", "Ta", "Ta", "Ta", "N", "N", "N", "Ta", "Ta", "Ta", "N", "N", "N", "Ta", "Ta", "Ta", "N", "N", "N", "Ta", "Ta", "Ta", "Pd", "Pd", "Pd", "Pd", "Cu", "Cu", "Cu", "Cu", "Pd", "Pd", "Pd", "Pd", "Cu", "Cu", "Cu", "Cu", "Pd", "Pd", "Pd", "Pd", "Cu", "Cu", "Cu", "Cu", "Pd", "Pd", "Pd", "Pd", "Cu", "Cu", "Cu", "Cu"], "positions_angstrom": [[2.954, 6.385, 13.529], [4.246, 3.771, 13.562], [1.63, 9.028, 13.531], [1.184, 7.151, 12.919], [2.499, 4.523, 12.926], [3.808, 1.921, 12.926], [0.66, 3.612, 12.343], [1.978, 0.99, 12.343], [-0.645, 6.232, 12.317], [-1.249, 4.292, 11.726], [0.078, 1.677, 11.739], [-2.563, 6.907, 11.726], [1.952, 5.901, 11.182], [3.273, 3.282, 11.2], [0.642, 8.513, 11.183], [0.032, 6.573, 10.361], [1.347, 3.956, 10.372], [2.663, 1.335, 10.372], [-0.603, 2.974, 10.004], [0.71, 0.358, 10.004], [-1.919, 5.593, 9.999], [2.674, 6.26, 9.161], [3.988, 3.642, 9.161], [1.359, 8.878, 9.161], [0.733, 5.286, 8.696], [2.048, 2.667, 8.696], [-0.582, 7.904, 8.696], [-1.216, 5.946, 7.897], [0.098, 3.328, 7.897], [1.413, 0.71, 7.897], [3.369, 4.969, 7.48], [0.74, 10.206, 7.48], [2.054, 7.588, 7.48], [1.409, 5.625, 6.587], [2.724, 3.007, 6.587], [0.094, 8.243, 6.587], [-0.56, 4.637, 6.297], [0.755, 2.019, 6.297], [-1.874, 7.255, 6.297], [-2.522, 5.289, 5.5], [-1.208, 2.67, 5.5], [-3.837, 7.907, 5.5], [1.417, 12.2, 15.244], [-0.53, 16.142, 15.24], [-1.226, 10.87, 15.282], [-3.265, 14.772, 15.409], [-0.925, 13.568, 15.334], [1.12, 9.502, 15.335], [1.79, 14.83, 15.148], [3.748, 10.922, 15.14], [0.427, 14.197, 17.343], [2.381, 10.304, 17.343], [-2.219, 12.877, 17.366], [-0.245, 8.944, 17.363], [0.085, 11.596, 17.37], [-1.851, 15.544, 17.38], [2.671, 12.893, 17.362], [0.627, 16.796, 17.422], [1.462, 12.054, 19.46], [-0.51, 15.981, 19.46], [-1.145, 10.744, 19.46], [-3.117, 14.672, 19.46], [-0.827, 13.363, 19.46], [1.145, 9.435, 19.46], [1.78, 14.672, 19.46], [3.752, 10.744, 19.46], [0.476, 14.017, 21.557], [2.448, 10.09, 21.557], [-2.131, 12.708, 21.557], [-0.159, 8.781, 21.557], [0.159, 11.399, 21.557], [-1.813, 15.327, 21.557], [2.766, 12.708, 21.557], [0.794, 16.636, 21.557]]}, "run_times": ["search of a film's placings with PET-MAD (74 atoms): 57 s on 16 vCPUs (AMD EPYC).", "r²SCAN+rVV10 relaxation of a slab, 5 runs (32 to 74 atoms): 31 to 267 s each on 16 vCPUs (AMD EPYC, Intel Xeon)."]}